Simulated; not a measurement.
{"formula": "Bi2O2(SeO3)", "space_group": "Aem2", "property": "relaxed structure and ground state", "method": {"name": "B3LYP", "program": "dft", "in_general": "The crystal is relaxed with density functional theory in a plane-wave PAW code, using B3LYP, a hybrid functional that was fitted to molecules, with a fifth of exact exchange, with spin. DFT starts from a learned potential's guess (PET-MAD or PET-OMat) where that lies near the starting structure, and from the starting structure too where the guess goes far. A few collinear magnetic orders are tried wherever a moment survives, and the relaxation keeps the starting symmetry unless such an order lowers it. All this is at 0 K, for perfectly ordered crystals, without zero-point energy, spin–orbit coupling, a Hubbard U or long-range dispersion forces. Here r²SCAN relaxes each crystal first and searches its magnetic orders. B3LYP then relaxes it again on a coarser k-mesh, and its energy is corrected to the usual mesh by the change that r²SCAN shows between the two. In HSE06, where we tested it, that leaves an error of about 2 meV per atom in an insulator, and up to 20 in a metal. Where both functionals give a crystal no moments and a gap of over 0.15 eV, and r²SCAN shows that the coarser mesh displaces its structure, that is corrected in the same way.", "caveats": ["Spin–orbit coupling, which is left out, may narrow this gap. In our tests on 266 insulators with bismuth, pooled over methods from PBE and r²SCAN to hybrids and G₀W₀, it took 0.45 eV off the gap in the median, and up to 1.7."]}, "structure": {"cell": {"a": 11.881, "b": 16.813, "c": 5.567}, "sites": [["Bi", "4c", 0.1208, 0.25, 0], ["Bi", "4c", 0.3673, 0.25, 0.4617], ["Bi", "8d", 0.1047, 0.0852, 0.4501], ["Se", "8d", 0.3527, 0.092, 0.9686], ["O", "4a", 0, 0, 0.2563], ["O", "4c", 0.2018, 0.25, 0.3482], ["O", "8d", 0.0193, 0.1589, 0.173], ["O", "8d", 0.2378, 0.0545, 0.1087], ["O", "8d", 0.2903, 0.1577, 0.7724], ["O", "8d", 0.4131, 0.1535, 0.1793]], "relaxed_in": "B3LYP", "starting_structure": "a measured one from the Crystallography Open Database", "before_relaxation": {"space_group": "Aem2", "cell": {"a": 11.425, "b": 16.244, "c": 5.487}, "sites": [["Bi", "4c", 0.1211, 0.25, 0], ["Bi", "4c", 0.3767, 0.25, 0.4642], ["Bi", "8d", 0.1106, 0.0854, 0.4611], ["Se", "8d", 0.3582, 0.0867, 0.9544], ["O", "4a", 0, 0, 0.2511], ["O", "4c", 0.2027, 0.25, 0.3631], ["O", "8d", 0.0123, 0.1619, 0.1891], ["O", "8d", 0.2312, 0.0565, 0.0801], ["O", "8d", 0.3046, 0.155, 0.7471], ["O", "8d", 0.4191, 0.1487, 0.1661]]}}, "values": {"volume_Å3_per_atom": 17.38, "density_g_per_cm3": 6.89, "formation_energy_eV_per_atom": -1.108, "band_gap_eV": 4.58, "least_direct_gap_eV": 4.75, "magnetic_order": "none"}, "measured": ["Measured at an unlisted temperature: a = 11.425 Å, b = 16.244 Å and c = 5.487 Å (Rademacher et al., Zeitschrift für Kristallographie - New Crystal Structures 216, 29, 2001; COD 8100904). The relaxed volume is 9.2% larger. In the measured cell, the relaxed fractional coordinates put every atom within 0.20 Å of its measured place."], "notes_on_the_results": {"notes": ["Relaxed Bi₂O₂(SeO₃): space group Aem2, 32 atoms in the primitive cell, 17.38 Å³ per atom, 6.89 g/cm³", "Neighbours: Bi1 has 7 O (3 at 2.16 to 2.17 and 4 at 2.84 to 2.90 Å) [BiO₃ trigonal pyramid]. Bi2 has 5 O (1 at 2.07, 2 at 2.32 and 2 at 2.50 Å). Bi3 has 8 O (5 at 2.18 to 2.55 and 3 at 2.97 to 3.09 Å). Se has 3 O (1 at 1.69 and 2 at 1.72 Å) [SeO₃ trigonal pyramid]. O1 has 4 Bi (2 at 2.18 and 2 at 2.55 Å, the nearest two 121° apart). O2 has 2 Bi at 2.07 and 2.16 Å (134° apart). O3 has 4 Bi (3 at 2.17 to 2.29 and 1 at 2.90 Å). O4 and O5 have 1 Se at 1.69 to 1.72 Å and 2 Bi (1 at 2.50 to 2.53 and 1 at 2.84 to 2.97 Å). O6 has 1 Se at 1.72 Å and 1 Bi at 2.32 Å (Se–O–Bi 142°). The shortest Bi–Bi distance is 3.73 Å.", "The strongest bonds, judged by their lengths, form layers, and the shortest contact between those is Bi–O at 3.30 Å.", "Formation energy: −1.108 eV per atom, from rhombohedral Bi (space group R-3m), trigonal Se (space group P3_121) and O₂ molecules.", "Magnetism: no moments.", "r²SCAN had relaxed the crystal to 16.19 Å³ per atom.", "Band gap (B3LYP): 4.58 eV, indirect, from the zone-boundary point k = (0.5, 1, 0) to the zone-boundary point k = (0.5, 0, 0). The least direct gap is 4.75 eV, at the zone-boundary point k = (0.5, 0, 0). Spin–orbit coupling, which is left out, may narrow this gap. In our tests on 266 insulators with bismuth, pooled over methods from PBE and r²SCAN to hybrids and G₀W₀, it took 0.45 eV off the gap in the median, and up to 1.7. On this structure r²SCAN's gap is 3.44 eV, and its least direct gap is 3.56 eV. Here k is in the reciprocal axes of the conventional cell."]}, "run_times": {"this_calculation": ["The learned potential PET-MAD, first guess at the structure, which DFT may not use (32 atoms): 16 s on 4 vCPUs (AMD EPYC).", "r²SCAN single point, 2 runs (32 atoms): 13 s (6 k-points) and 52 s (16 k-points, spin-polarised) on 4 vCPUs (AMD EPYC).", "r²SCAN single point (32 atoms, 80 k-points): 19 s on 16 vCPUs (AMD EPYC).", "r²SCAN relaxation, 2 runs (32 atoms): 30 s (16 k-points, 8 steps) and 52 s (96 k-points, 2 steps) on 16 vCPUs (Intel Xeon).", "B3LYP relaxation (32 atoms, 6 k-points, 10 steps): 91 s on 16 vCPUs (AMD EPYC).", "r²SCAN single point with band energies, 2 runs (32 atoms, 16 k-points): 15 s (bands at 11 k-points) and 41 s (bands at 28 k-points) on 16 vCPUs (AMD EPYC).", "B3LYP single point with band energies (32 atoms, 12 k-points, bands at 4 k-points): 73 s on 16 vCPUs (AMD EPYC).", "Together these used 91 vCPU-minutes."]}}